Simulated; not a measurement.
{"formula": "ZnAl2O4", "space_group": "Fd-3m", "property": "the electronic and static permittivities, Born charges and optical vibrations at Γ", "method": {"name": "the dielectric response, starting from the crystal as relaxed in revPBE", "program": "our DFT code", "run_in": "revPBE", "as_run": ["Our DFT code calculated the response to a field and the vibrations at Γ by perturbation theory in revPBE, for the relaxed crystal."], "by_quantity": ["birefringence: revPBE, of the electrons alone, at long wavelengths; in size", "refractive index: revPBE, of the electrons alone, at long wavelengths"], "in_general": "Perturbation theory gives the electronic permittivity and, except in most magnets, the Born charges. Where it can't take the ground state's functional, another stands in. Harmonic vibrations give the ions' part. Against measurements, r²SCAN's electronic permittivity was typically 5% off (HSE06's 2%), at worst 31% high or 66% low, and the top frequency 3%. Across 120 crystals, r²SCAN's static permittivity was typically 4% off below 20, and 21% above. Our DFT code gives the electrons' response and force constants. A repeat uses VASP. Our own scripts take slopes where runs give only forces or Berry phases, impose symmetry and sum rules, find the modes, and apply Gonze and Lee's formulas."}, "notes": ["Our DFT code calculated the response to a field and the vibrations at Γ by perturbation theory in revPBE, for the relaxed crystal."], "structure": {"origin_choice": 2, "cell": {"a": 8.224}, "sites": [["Zn", "8a", 0.125, 0.125, 0.125], ["Al", "16d", 0.5, 0.5, 0.5], ["O", "32e", 0.2644, 0.2644, 0.2644]], "relaxed_in": "revPBE", "starting_structure": "a measured one from the Crystallography Open Database"}, "values": {"electronic_permittivity": 3.49, "static_permittivity": 9.8, "refractive_index": 1.867, "birefringence": 0, "lowest_optical_vibration_at_Γ_in_cm⁻¹": 181, "highest_vibration_at_Γ_without_the_longitudinal_shift_in_cm⁻¹": 725, "highest_vibration_at_Γ_with_the_longitudinal_shift_in_cm⁻¹": 776}, "notes_on_the_results": {"notes": ["Electronic permittivity ε∞, with the ions held: 3.49. Well below the gap and above the vibrations, the mean gives a refractive index of 1.867.", "Born charges in e, as means over directions: Zn +2.14, Al +2.93, O −2.00 (principal values −2.28, −1.86 and −1.86).", "Static permittivity, with the ions free and the cell held: 9.79. Of the 6.31 that the ions add to the mean, 4.12 comes from the vibration at 440 cm⁻¹ (kinetic energy 61% Al and 36% O), 1.02 from that at 204 cm⁻¹ (56% Zn, 22% Al and 22% O) and 0.67 from that at 610 cm⁻¹ (50% O and 50% Al). The polar vibrations' mean frequency, weighted by what each adds and taken over inverse squares, is 357 cm⁻¹.", "Optical vibrations at Γ, without the longitudinal shift, in cm⁻¹: 181 (×3), 204* (×3), 243 (×3), 331 (×3), 363 (×2), 390 (×2), 430 (×3), 440* (×3), 465 (×3), 513* (×3), 564 (×2), 610* (×3), 614 (×3), 629, 715, 725. Those marked * are infrared-active. The lowest one's kinetic energy is 95% Zn, and the highest one's 100% O. With the field that a long polar wave brings, the highest frequency in any direction is 776 cm⁻¹, and that vibration's kinetic energy is 55% O and 43% Al."]}, "run_times": {"this_calculation": ["Our DFT code, revPBE DFPT Γ-point phonons, permittivity and Born charges with their ground state (14 atoms, 4×4×4 k-mesh, 4×4×4 k-mesh for the field's response in a reduced basis): 73 s on 4 vCPUs (AMD EPYC)."]}}